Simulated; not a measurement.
{"formula": "RhPd14In", "space_group": "Amm2", "property": "magnetic ground state among collinear orders", "method": {"name": "r²SCAN", "program": "dft", "known_error": "On metals with no moment on V to Ni or in an f shell in our tests, it told rightly whether a magnet has a net moment or is an antiferromagnet in 4 of 7, gave moments to 7 of 18 that have no magnetic order, and made weak magnets' moments several times too large. Its competing phases and elements may have used any of our builds. Put on one zero, their energies agreed within 0.13 meV per atom in nine of ten, but about one magnetic run in fifty ended in another state."}, "notes": ["The moments are spins alone, and a site's is that within a sphere whose radius is about 0.4 of its atom's shortest bond.", "A label such as Pd1 counts that element's sites, in the structure's order.", "r²SCAN can give a metal moments that are too large, or that the real one lacks, and can choose the wrong order."], "caution": "Some of these results are doubtful; see the notes after them.", "values": {"magnetic_order": "ferromagnetic", "kind_of_order_is_decided_in_this_method": true, "net_moment_μB_per_formula_unit": 5.27, "magnetisation_T": 0.25, "site_moments_μB": {"Rh": 1.04, "Pd1": 0.32, "Pd2": 0.36, "Pd3": 0.34, "Pd4": 0.28, "Pd5": 0.26, "Pd6": 0.4, "Pd7": 0.32}, "spin_polarisation_at_fermi_level_percent": -60, "list_of_orders": [{"order": "parallel spins", "energy_meV_per_magnetic_atom": 0}, {"order": "spins opposed in half of the Pd6–Rh pairs at 4.82 Å and none of the Rh–Rh pairs at 5.55 Å (0.2 μB on Pd)", "energy_meV_per_magnetic_atom": 83}, {"order": "another order (no moment on Pd)", "energy_meV_per_magnetic_atom": 92}]}, "structure": {"cell": {"a": 9.097, "b": 5.555, "c": 9.605}, "sites": [["Rh", "2a", 0, 0, 0], ["Pd", "2b", 0.5, 0, 0.1662], ["Pd", "2b", 0.5, 0, 0.6669], ["Pd", "4c", 0.2485, 0, 0.8349], ["Pd", "4c", 0.252, 0, 0.3337], ["Pd", "4d", 0, 0.2503, 0.2519], ["Pd", "4e", 0.5, 0.2497, 0.9163], ["Pd", "8f", 0.2488, 0.2484, 0.0835], ["In", "2a", 0, 0, 0.5007]], "relaxed_in": "r²SCAN", "starting_structure": "a calculated one from the Alexandria database"}, "ground_state": {"method": "r²SCAN", "program": "dft", "energy_above_hull_meV_per_atom": 43}, "notes_on_the_results": {"notes": ["By their coarse meshes of k-points, the list's energies can be several meV off.", "The polarisation is averaged over about 0.1 eV, and is negative since it favours the minority spin.", "This is the lowest state found from 13 collinear starts. The list's distances and energies, per Rh, are from rougher runs with fewer k-points, on the structure relaxed from parallel spins. With the two compared states relaxed and with the full k-points, the best other state lies 89 meV per Rh higher. Most of the moment lies outside the spheres of the atoms that count as magnetic, so these energies aren't couplings between those atoms' spins. The list leaves out further states, from +121 up.", "The ground state leaves out spin–orbit coupling, which is strong on Rh, and can change or remove the moments, and with them the order and any gap."]}}